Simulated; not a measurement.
{"material": "RuAl(110) on WO₃(001) (monoclinic tungsten trioxide structure)", "family": "metal films on ceramics with which they would react", "design": {"metal": "RuAl(110)", "substrate": "WO3(001)"}, "interface": "RuAl(110) on WO₃(001) (monoclinic tungsten trioxide structure)", "metal_structure": "caesium chloride", "model": "A clean film on a clean face, at 0 K. It is strained to a common cell with at least six of its atoms to a layer, and never to a smaller one or a multiple of that, even where the two lattices match, so it usually meets the face at many different sites. The work of adhesion is the work to part them, or twice the metal's surface energy if that is less. The contact angle follows from it by the Young–Dupré equation.", "method": "r²SCAN+rVV10 with PAW at 450 eV, in the DFT code. The learned potential PET-MAD searched for the face's reconstruction and the film's placing, and DFT relaxed the lowest that it found, with the ceramic's lower half held and the film's outer layers rigid. There is no dipole correction. Each material's crystal and surface energy, and an insulator's band edges, were calculated once beforehand, and aren't among this design's timed runs.", "check_against_measurements": {"summary": "This method failed its check. On 45 pairs that would react, changes in the work of adhesion were 1.3 J/m² from those of liquid drops, mostly read at second hand, where 0.45 was allowed and predicting none gives 0.94. Under half of the large changes had the right sign. The drops' works were divided by 0.78, for temperature. A real drop lies on the products of its reaction, while this film lies on the unreacted crystal. The angle was not scored, and the height and any barrier are unchecked.", "properties": {}}, "warnings": ["A barrier below about 1 eV may be no barrier at all, since r²SCAN's Fermi level stops near its own conduction edge, which lies up to 0.8 eV below HSE06's.", "There is no Hubbard U, and no spin unless the metal is a magnet, so electrons that pass to the oxide's cations are poorly described.", "The film is perfectly ordered, and none of its elements is let gather at a face. Its contact angle is only formal."], "work_of_adhesion_J_per_m2": 0.98, "work_to_part_J_per_m2": 0.98, "work_to_part_before_sides_relax_J_per_m2": 2.76, "work_to_part_by_PET_MAD_J_per_m2": 0.74, "given_back_as_sides_relax_J_per_m2": {"film": 0.11, "ceramic": 1.67}, "contact_angle_degrees": 130, "metal_surface_energy_J_per_m2": 2.7, "ceramic_surface_energy_mean_of_both_faces_J_per_m2": 0.64, "first_layer_above_highest_ceramic_atom_angstrom": 1.17, "first_layer_to_nearest_ceramic_atom": {"Al–O": {"least_angstrom": 1.83, "mean_angstrom": 2.31, "film_atoms": 9, "film_atoms_near_the_least": 6, "near_means_within_angstrom": 0.35}, "Al–W": {"least_angstrom": 3.39, "mean_angstrom": 3.61, "film_atoms": 9, "film_atoms_near_the_least": 7, "near_means_within_angstrom": 0.35}, "Ru–O": {"least_angstrom": 2.1, "mean_angstrom": 2.3, "film_atoms": 9, "film_atoms_near_the_least": 8, "near_means_within_angstrom": 0.35}, "Ru–W": {"least_angstrom": 3.25, "mean_angstrom": 3.51, "film_atoms": 9, "film_atoms_near_the_least": 6, "near_means_within_angstrom": 0.35}}, "in_the_top_angstrom_of_a_cell_of_the_bare_face": "2 O", "area_angstrom2": 108.2, "film_principal_strains": [-0.0021, -0.0391], "angle_as_laid_between_film_shortest_in_plane_bond_and_face_shortest_repeat_degrees": 18.8, "k_mesh": [4, 2, 1], "electron_barrier_with_HSE06_edges_eV": 0.09, "ceramic_HSE06_gap_on_its_mesh_eV": 3.1, "barrier_range_over_the_middle_atoms_eV": 0.71, "barrier_definition": "The bulk's HSE06 conduction edge, lined up on the electrostatic potential at the slab's middle atoms, less the slab's r²SCAN+rVV10 Fermi level. The range is the span of those atoms' line-ups. That span is between single sites of a thin, relaxed slab, and isn't the mean's error. In 173 test designs the innermost atoms alone moved the mean by at most about 0.25 eV.", "bulk_HSE06_and_r2SCAN_edges_seconds_on_16_CPUs": 1172, "crystals": ["WO₃ is indexed in P21/c, with a = 7.277 Å, b = 7.432 Å, c = 10.402 Å, β = 132.9°, as DFT relaxed it. It started from the Crystallography Open Database's entry 2106382, which PET-MAD relaxed first.", "RuAl is indexed in Pm-3m, with a = 2.977 Å, as DFT relaxed it. It started from the Crystallography Open Database's entry 1527371, which PET-MAD relaxed first."], "structure_relaxed_by_PET_MAD": {"cell_angstrom": [[7.277, 0.0, 0.0], [0.0, 14.865, 0.0], [0.0, 0.0, 34.291]], "elements": ["O", "O", "O", "O", "O", "O", "O", "O", "O", "O", "W", "W", "W", "W", "O", "O", "O", "O", "W", "W", "W", "W", "O", "O", "O", "O", "O", "O", "O", "O", "O", "O", "O", "O", "O", "O", "O", "O", "O", "O", "O", "O", "W", "W", "W", "W", "O", "O", "O", "O", "W", "W", "W", "W", "O", "O", "O", "O", "O", "O", "O", "O", "O", "O", "O", "O", "O", "O", "O", "O", "O", "O", "O", "O", "W", "W", "W", "W", "O", "O", "O", "O", "W", "W", "W", "W", "O", "O", "O", "O", "O", "O", "O", "O", "O", "O", "O", "O", "O", "O", "O", "O", "O", "O", "O", "O", "W", "W", "W", "W", "O", "O", "O", "O", "W", "W", "W", "W", "O", "O", "O", "O", "O", "O", "O", "O", "O", "O", "Al", "Al", "Al", "Al", "Al", "Al", "Al", "Al", "Al", "Ru", "Ru", "Ru", "Ru", "Ru", "Ru", "Ru", "Ru", "Ru", "Al", "Al", "Al", "Al", "Al", "Al", "Al", "Al", "Al", "Ru", "Ru", "Ru", "Ru", "Ru", "Ru", "Ru", "Ru", "Ru", "Al", "Al", "Al", "Al", "Al", "Al", "Al", "Al", "Al", "Ru", "Ru", "Ru", "Ru", "Ru", "Ru", "Ru", "Ru", "Ru", "Al", "Al", "Al", "Al", "Al", "Al", "Al", "Al", "Al", "Ru", "Ru", "Ru", "Ru", "Ru", "Ru", "Ru", "Ru", "Ru"], "positions_angstrom": [[2.496, 3.862, 5.516], [2.496, 11.294, 5.516], [5.544, 0.292, 5.5], [5.544, 7.724, 5.5], [6.014, 5.604, 7.262], [6.014, 13.036, 7.262], [0.443, 0.199, 7.166], [0.443, 7.631, 7.166], [0.349, 3.53, 7.195], [0.349, 10.962, 7.195], [5.916, 3.893, 7.898], [5.916, 11.325, 7.898], [2.147, 7.356, 7.901], [2.147, 14.789, 7.901], [2.436, 1.771, 7.266], [2.436, 9.203, 7.266], [1.993, 5.554, 7.687], [1.993, 12.986, 7.687], [2.249, 3.606, 7.164], [2.249, 11.038, 7.164], [5.81, 0.164, 7.158], [5.81, 7.596, 7.158], [4.001, 7.247, 7.718], [4.001, 14.679, 7.718], [4.058, 3.915, 7.767], [4.058, 11.347, 7.767], [5.695, 1.956, 7.661], [5.695, 9.389, 7.661], [6.216, 4.09, 9.584], [6.216, 11.522, 9.584], [1.895, 0.189, 9.588], [1.895, 7.621, 9.588], [6.154, 7.292, 9.467], [6.154, 14.724, 9.467], [1.942, 3.378, 9.484], [1.942, 10.81, 9.484], [2.492, 5.518, 11.187], [2.492, 12.951, 11.187], [4.108, 3.466, 11.165], [4.108, 10.898, 11.165], [4.07, 0.284, 11.188], [4.07, 7.716, 11.188], [2.287, 7.246, 11.736], [2.287, 14.679, 11.736], [5.888, 3.876, 11.767], [5.888, 11.308, 11.767], [6.212, 1.935, 11.24], [6.212, 9.367, 11.24], [5.605, 5.664, 11.728], [5.605, 13.096, 11.728], [5.929, 0.155, 11.164], [5.929, 7.587, 11.164], [2.243, 3.537, 11.184], [2.243, 10.969, 11.184], [0.48, 4.001, 11.773], [0.48, 11.433, 11.773], [0.415, 7.172, 11.783], [0.415, 14.605, 11.783], [2.046, 1.812, 11.741], [2.046, 9.245, 11.741], [2.609, 7.055, 13.41], [2.609, 14.488, 13.41], [5.633, 3.508, 13.427], [5.633, 10.941, 13.427], [2.61, 3.924, 13.506], [2.61, 11.356, 13.506], [5.634, 0.377, 13.523], [5.634, 7.81, 13.523], [6.18, 5.554, 15.221], [6.188, 13.006, 15.162], [0.566, 0.209, 15.103], [0.562, 7.636, 15.085], [0.469, 3.388, 15.122], [0.465, 10.83, 15.076], [5.96, 3.793, 15.621], [5.955, 11.242, 15.546], [2.352, 7.26, 15.526], [2.359, 14.694, 15.539], [2.633, 1.755, 15.216], [2.632, 9.174, 15.18], [2.04, 5.477, 15.615], [2.046, 12.912, 15.619], [2.324, 3.563, 15.159], [2.322, 10.981, 15.147], [5.975, 0.118, 15.174], [5.971, 7.554, 15.179], [4.19, 7.107, 15.719], [4.206, 14.532, 15.745], [4.113, 3.894, 15.787], [4.119, 11.336, 15.75], [5.768, 1.838, 15.757], [5.774, 9.295, 15.734], [6.273, 3.843, 17.436], [6.279, 11.416, 17.372], [2.14, 0.124, 17.371], [2.128, 7.537, 17.369], [6.438, 7.218, 17.276], [6.582, 14.596, 17.407], [1.853, 3.449, 17.404], [1.899, 10.783, 17.258], [2.492, 5.523, 19.142], [2.486, 12.93, 18.93], [4.124, 3.484, 19.02], [4.148, 10.979, 18.945], [4.341, 0.139, 18.966], [4.265, 7.584, 19.117], [2.411, 7.39, 19.228], [2.534, 14.797, 19.206], [5.949, 3.691, 19.339], [5.994, 11.139, 19.236], [6.282, 1.801, 19.338], [6.242, 9.29, 19.062], [5.877, 5.568, 19.339], [5.814, 13.033, 19.67], [6.25, -0.076, 19.083], [6.135, 7.392, 18.964], [2.243, 3.627, 19.083], [2.27, 11.054, 18.918], [0.61, 3.884, 20.069], [0.588, 11.314, 19.72], [0.54, 7.251, 19.752], [0.637, 14.582, 19.975], [2.238, 1.766, 19.542], [2.225, 9.27, 19.5], [2.662, 7.341, 21.233], [3.023, 14.286, 21.096], [5.272, 3.93, 21.212], [5.563, 10.821, 21.135], [6.294, 9.852, 22.484], [8.638, 11.607, 22.473], [6.112, 14.919, 22.588], [11.006, 13.232, 22.445], [8.55, 16.582, 22.571], [6.197, 19.85, 22.482], [11.029, 18.219, 22.407], [8.626, 21.464, 22.421], [11.101, 8.282, 22.425], [6.23, 7.431, 22.443], [8.674, 9.132, 22.472], [6.146, 12.464, 22.357], [11.074, 10.797, 22.366], [8.518, 14.125, 22.22], [6.18, 17.325, 22.495], [10.938, 15.755, 22.427], [8.582, 18.972, 22.19], [11.046, 20.666, 22.496], [7.418, 8.299, 24.554], [9.828, 9.965, 24.552], [7.38, 13.258, 24.522], [12.236, 11.599, 24.522], [9.785, 14.909, 24.534], [7.412, 18.214, 24.528], [12.231, 16.556, 24.581], [9.816, 19.849, 24.521], [12.258, 21.503, 24.559], [12.261, 9.119, 24.546], [7.383, 10.79, 24.545], [12.209, 14.072, 24.574], [9.804, 12.452, 24.532], [7.381, 15.723, 24.6], [12.25, 19.027, 24.562], [9.82, 17.395, 24.57], [7.418, 20.674, 24.559], [9.833, 7.469, 24.555], [6.18, 9.949, 26.686], [8.606, 11.601, 26.686], [6.18, 14.904, 26.686], [11.031, 13.252, 26.686], [8.606, 16.556, 26.686], [6.18, 19.859, 26.686], [11.031, 18.207, 26.686], [8.606, 21.51, 26.686], [11.031, 8.297, 26.686], [6.18, 7.472, 26.686], [8.606, 9.123, 26.686], [6.18, 12.426, 26.686], [11.031, 10.775, 26.686], [8.606, 14.078, 26.686], [6.18, 17.381, 26.686], [11.031, 15.73, 26.686], [8.606, 19.033, 26.686], [11.031, 20.685, 26.686], [7.393, 8.297, 28.791], [9.818, 9.949, 28.791], [7.393, 13.252, 28.791], [12.244, 11.601, 28.791], [9.818, 14.904, 28.791], [7.393, 18.207, 28.791], [12.244, 16.556, 28.791], [9.818, 19.859, 28.791], [12.244, 21.51, 28.791], [12.244, 9.123, 28.791], [7.393, 10.775, 28.791], [12.244, 14.078, 28.791], [9.818, 12.426, 28.791], [7.393, 15.73, 28.791], [12.244, 19.033, 28.791], [9.818, 17.381, 28.791], [7.393, 20.684, 28.791], [9.818, 7.472, 28.791]]}, "structure_relaxed_by_DFT": {"cell_angstrom": [[7.277, 0.0, 0.0], [0.0, 14.865, 0.0], [0.0, 0.0, 34.291]], "elements": ["O", "O", "O", "O", "O", "O", "O", "O", "O", "O", "W", "W", "W", "W", "O", "O", "O", "O", "W", "W", "W", "W", "O", "O", "O", "O", "O", "O", "O", "O", "O", "O", "O", "O", "O", "O", "O", "O", "O", "O", "O", "O", "W", "W", "W", "W", "O", "O", "O", "O", "W", "W", "W", "W", "O", "O", "O", "O", "O", "O", "O", "O", "O", "O", "O", "O", "O", "O", "O", "O", "O", "O", "O", "O", "W", "W", "W", "W", "O", "O", "O", "O", "W", "W", "W", "W", "O", "O", "O", "O", "O", "O", "O", "O", "O", "O", "O", "O", "O", "O", "O", "O", "O", "O", "O", "O", "W", "W", "W", "W", "O", "O", "O", "O", "W", "W", "W", "W", "O", "O", "O", "O", "O", "O", "O", "O", "O", "O", "Al", "Al", "Al", "Al", "Al", "Al", "Al", "Al", "Al", "Ru", "Ru", "Ru", "Ru", "Ru", "Ru", "Ru", "Ru", "Ru", "Al", "Al", "Al", "Al", "Al", "Al", "Al", "Al", "Al", "Ru", "Ru", "Ru", "Ru", "Ru", "Ru", "Ru", "Ru", "Ru", "Al", "Al", "Al", "Al", "Al", "Al", "Al", "Al", "Al", "Ru", "Ru", "Ru", "Ru", "Ru", "Ru", "Ru", "Ru", "Ru", "Al", "Al", "Al", "Al", "Al", "Al", "Al", "Al", "Al", "Ru", "Ru", "Ru", "Ru", "Ru", "Ru", "Ru", "Ru", "Ru"], "positions_angstrom": [[2.496, 3.862, 5.516], [2.496, 11.294, 5.516], [5.544, 0.292, 5.5], [5.544, 7.724, 5.5], [6.014, 5.604, 7.262], [6.014, 13.036, 7.262], [0.443, 0.199, 7.166], [0.443, 7.631, 7.166], [0.349, 3.53, 7.195], [0.349, 10.962, 7.195], [5.916, 3.893, 7.898], [5.916, 11.325, 7.898], [2.147, 7.356, 7.901], [2.147, 14.789, 7.901], [2.436, 1.771, 7.266], [2.436, 9.203, 7.266], [1.993, 5.554, 7.687], [1.993, 12.986, 7.687], [2.249, 3.606, 7.164], [2.249, 11.038, 7.164], [5.81, 0.164, 7.158], [5.81, 7.596, 7.158], [4.001, 7.247, 7.718], [4.001, 14.679, 7.718], [4.058, 3.915, 7.767], [4.058, 11.347, 7.767], [5.695, 1.956, 7.661], [5.695, 9.389, 7.661], [6.216, 4.09, 9.584], [6.216, 11.522, 9.584], [1.895, 0.189, 9.588], [1.895, 7.621, 9.588], [6.154, 7.292, 9.467], [6.154, 14.724, 9.467], [1.942, 3.378, 9.484], [1.942, 10.81, 9.484], [2.492, 5.518, 11.187], [2.492, 12.951, 11.187], [4.108, 3.466, 11.165], [4.108, 10.898, 11.165], [4.07, 0.284, 11.188], [4.07, 7.716, 11.188], [2.287, 7.246, 11.736], [2.287, 14.679, 11.736], [5.888, 3.876, 11.767], [5.888, 11.308, 11.767], [6.212, 1.935, 11.24], [6.212, 9.367, 11.24], [5.605, 5.664, 11.728], [5.605, 13.096, 11.728], [5.929, 0.155, 11.164], [5.929, 7.587, 11.164], [2.243, 3.537, 11.184], [2.243, 10.969, 11.184], [0.48, 4.001, 11.773], [0.48, 11.433, 11.773], [0.415, 7.172, 11.783], [0.415, 14.605, 11.783], [2.046, 1.812, 11.741], [2.046, 9.245, 11.741], [2.609, 7.055, 13.41], [2.609, 14.488, 13.41], [5.633, 3.508, 13.427], [5.633, 10.941, 13.427], [2.61, 3.924, 13.506], [2.61, 11.356, 13.506], [5.634, 0.377, 13.523], [5.634, 7.81, 13.523], [6.194, 5.564, 15.203], [6.193, 13.012, 15.127], [0.559, 0.255, 15.093], [0.553, 7.684, 15.085], [0.477, 3.401, 15.124], [0.471, 10.84, 15.076], [5.982, 3.774, 15.648], [5.976, 11.218, 15.57], [2.329, 7.318, 15.567], [2.335, 14.746, 15.581], [2.642, 1.778, 15.234], [2.644, 9.196, 15.192], [2.024, 5.512, 15.605], [2.023, 12.942, 15.615], [2.343, 3.611, 15.174], [2.342, 11.034, 15.165], [5.964, 0.088, 15.172], [5.958, 7.522, 15.179], [4.168, 7.118, 15.728], [4.177, 14.546, 15.748], [4.13, 3.944, 15.789], [4.128, 11.388, 15.749], [5.749, 1.858, 15.739], [5.748, 9.318, 15.711], [6.322, 3.875, 17.442], [6.311, 11.443, 17.369], [2.072, 0.156, 17.392], [2.073, 7.573, 17.388], [6.392, 7.256, 17.277], [6.487, 14.587, 17.337], [1.903, 3.47, 17.385], [1.923, 10.796, 17.254], [2.53, 5.528, 19.119], [2.581, 12.93, 18.911], [4.132, 3.429, 19.046], [4.174, 10.891, 18.912], [4.295, 0.235, 18.984], [4.23, 7.66, 19.127], [2.371, 7.385, 19.256], [2.482, 14.782, 19.235], [5.96, 3.721, 19.352], [6.037, 11.169, 19.248], [6.33, 1.824, 19.222], [6.307, 9.31, 19.091], [5.799, 5.588, 19.306], [5.73, 13.051, 19.572], [6.183, -0.039, 19.017], [6.092, 7.427, 18.977], [2.257, 3.614, 19.085], [2.324, 11.05, 18.922], [0.595, 3.947, 20.018], [0.596, 11.408, 19.653], [0.513, 7.189, 19.742], [0.596, 14.543, 19.843], [2.141, 1.78, 19.529], [2.135, 9.277, 19.497], [2.641, 7.372, 21.24], [2.956, 14.307, 21.103], [5.308, 3.952, 21.198], [5.613, 10.894, 21.13], [6.313, 9.862, 22.463], [8.68, 11.584, 22.465], [6.095, 14.961, 22.577], [11.028, 13.251, 22.413], [8.54, 16.585, 22.531], [6.218, 19.878, 22.475], [11.024, 18.266, 22.382], [8.641, 21.449, 22.439], [11.166, 8.305, 22.392], [6.276, 7.455, 22.392], [8.702, 9.13, 22.411], [6.228, 12.52, 22.356], [11.058, 10.8, 22.338], [8.447, 14.08, 22.269], [6.174, 17.344, 22.467], [10.975, 15.8, 22.38], [8.605, 18.986, 22.154], [11.079, 20.713, 22.456], [7.445, 8.304, 24.542], [9.854, 9.969, 24.536], [7.405, 13.258, 24.555], [12.258, 11.598, 24.517], [9.814, 14.918, 24.524], [7.442, 18.211, 24.51], [12.262, 16.552, 24.57], [9.844, 19.848, 24.505], [12.292, 21.506, 24.542], [12.286, 9.124, 24.523], [7.409, 10.79, 24.51], [12.226, 14.066, 24.54], [9.828, 12.456, 24.501], [7.41, 15.728, 24.566], [12.28, 19.03, 24.521], [9.85, 17.389, 24.521], [7.442, 20.68, 24.544], [9.865, 7.476, 24.515], [6.204, 9.953, 26.65], [8.63, 11.605, 26.65], [6.204, 14.908, 26.65], [11.056, 13.257, 26.65], [8.63, 16.56, 26.65], [6.204, 19.863, 26.65], [11.056, 18.212, 26.65], [8.63, 21.515, 26.65], [11.056, 8.302, 26.65], [6.204, 7.476, 26.65], [8.63, 9.128, 26.65], [6.204, 12.431, 26.65], [11.056, 10.779, 26.65], [8.63, 14.082, 26.65], [6.204, 17.386, 26.65], [11.056, 15.734, 26.65], [8.63, 19.037, 26.65], [11.056, 20.689, 26.65], [7.417, 8.302, 28.755], [9.843, 9.954, 28.755], [7.417, 13.257, 28.755], [12.268, 11.605, 28.755], [9.843, 14.908, 28.755], [7.417, 18.212, 28.755], [12.268, 16.56, 28.755], [9.843, 19.863, 28.755], [12.268, 21.515, 28.755], [12.268, 9.128, 28.755], [7.417, 10.779, 28.755], [12.268, 14.082, 28.755], [9.843, 12.431, 28.755], [7.417, 15.734, 28.755], [12.268, 19.037, 28.755], [9.843, 17.386, 28.755], [7.417, 20.689, 28.755], [9.843, 7.476, 28.755]]}, "notes_on_the_results": {"warnings": ["By PET-MAD's energies of known phases, these two would react, by 0.60 eV an atom. This is their contact before any new phase has grown."]}, "run_times": ["search of a film's placings with PET-MAD (200 atoms): 331 s on 16 vCPUs (AMD EPYC).", "r²SCAN+rVV10 relaxation of a slab, 5 runs (72 to 200 atoms): 128 to 2,649 s each on 16 vCPUs (Intel Xeon).", "r²SCAN+rVV10 levels of a slab (200 atoms): 363 s on 16 vCPUs (Intel Xeon)."]}